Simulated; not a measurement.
{"formula": "MnGeF6", "space_group": "Fm-3m", "property": "magnetic ground state among collinear orders", "method": {"name": "r²SCAN+U (U = 1.7 eV on Mn)", "program": "dft", "known_error": "On oxides and halides with a U in our tests, it told rightly whether a magnet has a net moment or is an antiferromagnet in 158 of 184, missed measured ordered moments by 0.3 μB on average, and gave an order to 10 of 11 that really have none. Its competing phases and elements may have used one too. Put on one zero, their energies agreed within 0.13 meV per atom in nine of ten, but about one magnetic run in fifty ended in another state."}, "notes": ["The moments are spins alone, and a site's is that within a sphere whose radius is about 0.4 of its atom's shortest bond.", "In our tests on five chlorides and bromides, the gap in r²SCAN with a U was up to 1.5 eV too narrow. We have tested no fluoride, whose gap may be several eV too narrow."], "caution": "Some of these results are doubtful; see the notes after them.", "structure": {"cell": {"a": 7.803}, "sites": [["Mn", "4a", 0, 0, 0], ["Ge", "4b", 0.5, 0.5, 0.5], ["F", "24e", 0.2696, 0, 0]], "relaxed_in": "r²SCAN+U (U = 1.7 eV on Mn)", "starting_structure": "a calculated one, made by putting other elements into a structure from the Materials Project or the Crystallography Open Database and relaxing it with the learned potential PET-OMat"}, "values": {"magnetic_order": "antiferromagnetic", "kind_of_order_is_decided_in_this_method": true, "net_moment_μB_per_formula_unit": 0.0, "site_moments_μB": {"Mn": [4.28, -4.28]}, "list_of_orders": [{"order": "the ground state's order (spins opposed in 2/3 of the Mn–Mn pairs at 5.52 Å)", "energy_meV_per_magnetic_atom": -5.6}, {"order": "spins opposed in half of the Mn–Mn pairs at 5.52 Å", "energy_meV_per_magnetic_atom": -4.2}, {"order": "parallel spins", "energy_meV_per_magnetic_atom": 0}]}, "ground_state": {"method": "r²SCAN+U", "program": "dft", "energy_above_hull_meV_per_atom": 17}, "notes_on_the_results": {"notes": ["By their coarse meshes of k-points, the list's energies can be several meV off.", "The crystal lies 17 meV per atom above another structure of this formula, one built by analogy with a form of MnSnF₆, in space group R-3.", "Spins are opposed in 2/3 of the Mn–Mn pairs at 5.52 Å and in none at 7.80 Å. The spins form alternating (100) layers, 3.9 Å apart.", "This is the lowest state found from three collinear starts. The list's distances and energies, per Mn, are from rougher runs with fewer k-points, on the structure relaxed from parallel spins. With the full k-points, and relaxed only where that promised a gain, this state lies 5.6 meV per Mn below parallel spins. Relaxing this order promised next to no gain, so its structure is the one to which the parallel start relaxed."]}}